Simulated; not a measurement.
{"step": "Al(N(CH3)2)(acac)* → Al(acac)* + N(CH3)2*", "abbreviations": {"acac": "acetylacetonate, C5H7O2"}, "face": "θ-CuAl₂(001)", "about": "Part of a network of reactions for the thermal atomic layer deposition of CuAl2 on itself. The slab was cut from the crystal at rev-vdW-DF2's lattice (a = 6.044, c = 4.870 Å), and is 7.1 Å thick, with its lowest 55% of atoms held and Al outermost. In rev-vdW-DF2 it had the lowest surface energy of 29 endings of 9 low-index faces that aren't polar, each in its smallest cell, at chemical potentials midway between those of the film's equilibria with its two neighbouring solids. In rev-vdW-DF2's tests of this slab with Cl, CO and an adatom, a finer k-mesh than the energies' moved an energy of adsorption by up to 0.07 eV (5.8%), a wider cell (where the site was the same) by 0.02 eV (1.8%), and more held layers by 0.10 eV (8.0%), where the percentages are of those energies' mean size. The film is taken to be this form of the crystal, though it may grow in another, or be amorphous.", "method": "Plane-wave PAW DFT in our DFT code. rev-vdW-DF2 made the structures and vibrations, from starts that learned potentials proposed, and r²SCAN+rVV10, optB88-vdW and RPBE are single points on those structures. optB88-vdW is close kin to rev-vdW-DF2, so their agreement shows little, and RPBE has no dispersion, so it binds large fragments too weakly. A star marks what is adsorbed. Each fragment is alone in its cell on a clean face, where a film that grows is crowded and rough. Energies are electronic, with no zero-point energy unless they say so. The slab is Al80Cu30, with its lowest 60 atoms held, in a cell of 1.83 nm² by 25 Å, with a dipole correction. Its k-mesh is 2×2 shifted for structures and 3×3 for energies, which are extrapolated from a Gaussian smearing of 0.2 eV. Each energy had a search for lower electronic states. rev-vdW-DF2's also tested for a magnet, and the other methods have spin only where it found one. Wavenumbers are with the slab held still, so by the reduced mass the stretch of a bond to one of its atoms is too low, by up to about half where that atom is much the lighter. Reactants and products are each at their lowest found, and apart, from runs that aren't among those timed here. Atoms count as bonded within 1.22 times the sum of their covalent radii plus 0.1 Å, and hollows of different stacking aren't told apart.", "search": "The learned potential PET-MAD began 18 scans and 40 guesses with the bonds half made, and refined the lowest, which it also tried at 24 other places. Another learned potential climbed from 32 copies of the lowest tops. DFT tried 2 of the lowest paths, and a lower one may exist. Moves between sites and conformers are taken to be faster than the step. One calculator jumped between all these structures, which is the likely cause of any warning on its trajectory's energy.", "known_errors": ["Against 15 barriers of small molecules on Ru, Rh, Ir and NiAl, derived from measurements (three are those of functionals that match molecular beams, one of them RPBE), the mean absolute error was 0.41 eV (46% of the mean size) in rev-vdW-DF2, 0.50 (55%) in r²SCAN+rVV10, 0.35 (39%) in optB88-vdW and 0.16 (18%) in RPBE. On average rev-vdW-DF2 put the 7 from the gas 0.56 eV (77%) too low, the 5 splittings on the surface 0.29 eV (31%) too low and the 3 recombinations 0.28 eV (22%) too high. In rev-vdW-DF2, 29 differences between them of over 0.2 eV (0.87 on average) were 58% off, and 86% had the right sign. So rev-vdW-DF2 missed our pass mark (0.2 eV and 25%, with differences under 50% off and 85% right in sign). RPBE met it. Trends between faces are barely tested. No measured case had a halogen, a precursor or a large ligand, or was on Mo or a silicide.", "In all 26 whole reactions that were checked against tabulated enthalpies (of metal halides, carbonyls and RuO₄), all four methods put the way from the gaseous precursor to the film too far uphill, by a mean 1.6 to 1.9 eV a molecule (47% to 57% of the mean size). Their spread doesn't show this error, and how it's shared among the steps is unknown.", "A random 162 steps were searched again on PET-MAD alone, about three times as hard and from another seed. In rev-vdW-DF2 its top was over 0.1 eV lower (about 14% of a typical barrier) in 24, and that much higher in 11. Only 10 of the lower ones were converged saddles that lead to the products, and those were at most 0.5 eV lower.", "As a test of the program alone, VASP made r²SCAN+rVV10 single points on the same structures for 1099 steps of smaller fragments without spin. Its barriers differed from our DFT code's by a mean 0.004 eV (0.6% of their mean size), and by at most 0.03."], "outcome": "The top is a saddle that was converged on DFT's forces, with a negative curvature along its mode. DFT relaxations from its two sides gave the structures before and after it. Those could stop at 0.05 eV/Å, so either may be a shelf and no true minimum.", "top_above_the_reactants_eV": {"rev-vdW-DF2": 1.11, "r²SCAN+rVV10": 1.01, "optB88-vdW": 1.22, "RPBE": 1.23, "range": "0.22 eV, 19% of their mean size (0.21 eV without RPBE)"}, "reaction_energy_eV": {"rev-vdW-DF2": 0.68, "r²SCAN+rVV10": 0.63, "optB88-vdW": 0.67, "RPBE": 0.93, "range": "0.30 eV, 41% of their mean size (0.05 eV without RPBE)", "signs": "agree"}, "rates": {"about": "By transition-state theory, at kT/h over the highest in free energy of the top and the two sides, with no tunnelling, diffusion or count of equivalent paths. Where two fragments meet, a constant is per site, and is to be multiplied by both coverages. The adsorbate's atoms vibrate harmonically on a rigid slab, with imaginary modes and those under 50 cm⁻¹ raised to that, which understates the entropy of what is loosely bound.", "°C": [200, 300, 400], "forward": {"rev-vdW-DF2_zero_point_change_to_the_top_eV": -0.06, "rev-vdW-DF2_prefactor_over_the_top_at_300_°C_per_s": "1.3e+13", "log10_rate_constant_per_s": {"rev-vdW-DF2": [1.9, 3.9, 5.3], "r²SCAN+rVV10": [3.0, 4.8, 6.1], "optB88-vdW": [0.8, 3.0, 4.5], "RPBE": [0.7, 2.9, 4.4], "range": [2.3, 1.9, 1.7], "range_without_RPBE": [2.2, 1.8, 1.6]}}, "backward": {"rev-vdW-DF2_zero_point_change_to_the_top_eV": -0.01, "rev-vdW-DF2_prefactor_over_the_top_at_300_°C_per_s": "6.4e+12", "log10_rate_constant_per_s": {"rev-vdW-DF2": [8.3, 9.1, 9.7], "r²SCAN+rVV10": [8.9, 9.6, 10.1], "optB88-vdW": [7.1, 8.1, 8.8], "RPBE": [9.8, 10.3, 10.7], "range": [2.7, 2.2, 1.9], "range_without_RPBE": [1.8, 1.5, 1.3]}}}, "in_rev-vdW-DF2": {"apart": {"Al(N(CH3)2)(acac)*": "Al to 3 Al; C to 1 Al; O to 1 Al; N to 1 Al", "Al(acac)*": "Al to 3 Al; C to 1 Al; O to 1 Al (×2)", "N(CH3)2*": "N to 2 Al"}, "along_the_path": {"before": {"eV_against_the_top_on_the_structures_mesh": -0.75, "parting_Al1–N20_Å": 1.95, "bonded": "Al to 3 Al; C to 1 Al (×2); O to 1 Al; N to 1 Al"}, "top": {"eV_against_the_top_on_the_structures_mesh": 0.0, "parting_Al1–N20_Å": 3.13, "bonded": "Al to 2 Al and 1 Cu; C to 1 Al (×2); O to 1 Al; N to 1 Al"}, "after": {"eV_against_the_top_on_the_structures_mesh": -0.07, "parting_Al1–N20_Å": 3.94, "bonded": "Al to 3 Al and 1 Cu; C to 1 Al (×2); O to 1 Al; N to 1 Al"}}, "at_the_top": {"bonds_to_the_slab_Å": {"Al1–Al(s)": [2.52, 2.75], "Al1–Cu(s)": [2.64], "C6–Al(s)": [2.16], "O7–Al(s)": [1.84], "C8–Al(s)": [2.38], "N20–Al(s)": [1.87]}, "own_bonds_Å": {"C2–C6": 1.52, "Al1–O7": 1.86, "C6–O7": 1.5, "C6–C8": 1.51, "C8–C10": 1.4, "C10–C11": 1.5, "Al1–O15": 1.79, "C10–O15": 1.33, "C16–N20": 1.46, "N20–C21": 1.46}, "bader_charge_e": -2.05, "bader_charges_e": {"Al1": 1.24, "C2": 0.03, "C6": -0.16, "O7": -1.44, "C8": -0.33, "C10": 0.62, "C11": 0.02, "O15": -1.34, "C16": 0.33, "N20": -1.37, "C21": 0.34}, "work_function_eV": {"clean": 4.06, "with_it": 3.7}, "d_band_centre_of_the_bonded_atoms_when_clean_eV": -3.83, "largest_move_of_a_slab_atom_Å": 0.45, "wavenumbers_cm-1": "76i 69 77 86 106 109 121 138 145 150 172 177 201 227 238 253 264 269 279 326 348 418 452 490 499 534 551 644 715 731 820 883 926 941 983 999 1004 1037 1055 1068 1107 1121 1136 1186 1215 1335 1344 1356 1381 1401 1406 1407 1411 1417 1418 1426 1435 1451 1484 2831 2837 2883 2891 2899 2931 2933 2968 2974 2987 2996 3032 3045", "structure_Å": "Al1 0.00 0.00 1.59; C2 -2.75 -2.50 3.00; H3 -3.74 -2.11 2.69; H4 -2.41 -1.92 3.87; H5 -2.88 -3.55 3.30; C6 -1.75 -2.39 1.85; O7 -1.62 -0.93 1.55; C8 -0.40 -2.95 2.24; H9 -0.42 -4.03 2.42; C10 0.62 -2.27 2.91; C11 1.71 -3.00 3.62; H12 1.72 -2.69 4.67; H13 2.69 -2.71 3.19; H14 1.60 -4.09 3.55; O15 0.76 -0.95 2.90; C16 -1.44 3.13 2.99; H17 -1.09 2.65 3.93; H18 -2.06 4.01 3.28; H19 -0.55 3.52 2.47; N20 -2.17 2.19 2.16; C21 -3.25 1.56 2.90; H22 -3.77 0.81 2.28; H23 -2.86 1.04 3.80; H24 -4.01 2.30 3.25; Cu(s) 0.59 -0.67 -0.90; Al(s) 0.54 1.86 -0.03; Al(s) -1.89 -0.77 -0.26; Al(s) -2.48 -3.48 0.13; Al(s) 0.73 -2.99 0.15; Al(s) -2.26 2.48 0.32"}}, "notes": ["Whatever has over nine atoms other than H is in a wider cell than the rest. Each energy is taken against its own cell's clean slab."], "doubts": ["Some of these results are doubtful; see the notes after them."], "notes_on_the_results": {"doubts": ["Al(acac)* moves an atom of the slab by 0.81 Å, so it doesn't simply lie on the face as that was cut."]}, "run_times": ["a search for a fragment's poses with the learned potential PET-MAD (134 atoms): 1,342 s on 16 vCPUs (Intel Xeon).", "a search for a step's saddles with the learned potential PET-MAD (134 atoms): 2,427 s on 16 vCPUs (Intel Xeon).", "rev-vdW-DF2 search for a saddle and its ends in our DFT code, with the learned potential PET-MAD choosing the steps (134 atoms): 1,122 s on 16 vCPUs (Intel Xeon).", "rev-vdW-DF2 relaxation of a slab in our DFT code (110 atoms): 31 s on 16 vCPUs (AMD EPYC).", "rev-vdW-DF2 single point on a slab in our DFT code, with a search for lower electronic states, 3 runs (110 to 134 atoms): 31 to 1,072 s each on 16 vCPUs (AMD EPYC, Intel Xeon).", "r²SCAN+rVV10 single point on a slab in our DFT code, with a search for lower electronic states, 2 runs (110 to 134 atoms): 165 to 184 s each on 16 vCPUs (AMD EPYC).", "optB88-vdW single point on a slab in our DFT code, with a search for lower electronic states, 2 runs (110 to 134 atoms): 66 to 75 s each on 16 vCPUs (AMD EPYC).", "RPBE single point on a slab in our DFT code, with a search for lower electronic states, 2 runs (110 to 134 atoms): 41 to 67 s each on 16 vCPUs (AMD EPYC).", "searches for saddles and their ends with a learned potential, and not DFT (134 atoms): 39 s on one shared H100.", "rev-vdW-DF2 force constants of an adsorbate by finite differences in our DFT code, 4 runs (134 atoms): 1,097 to 2,508 s each on 16 vCPUs (Intel Xeon)."]}